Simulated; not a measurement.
{"material": "amorphous SiO₂/largely crystalline HfO₂ with an oxide layer of 50% Sr and 50% Zr", "family": "dipole layers between amorphous silica and largely crystalline hafnia", "design": {"dopant": "Zr", "codopant": "Sr", "share": 50}, "added_cations_1e14_per_cm2": {"Sr": 3.63, "Zr": 3.63}, "method": "Learned potentials made this structure. NEP89 quenched the two films, and PET-MAD relaxed them, and then, with every mass set to 25 u, melted the middle of the stack at 5000 K, held it at 3200 K for 4.5 ps, cooled it to 1400 K in 9 ps and then to 100 K, and relaxed it. r²SCAN at 500 eV (PAW, Γ point, dipole correction) then relaxed it for up to 12 steps, towards 0.12 eV/Å. Atoms tagged 0 stayed where the potentials put them, and those tagged 2 moved as one body. The undoped stacks' and crystalline oxides' values were calculated beforehand in the DFT code, with the same PAW files. A threshold shift is the vacuum step of a blank, which is the same stack with a layer of HfO₂, less this stack's.", "check_against_measurements": "This method missed its check: for six elements, differences between mean shifts were 0.32 V off, where 0.25 was allowed and predicting no change gives 0.44. That supports a large change's direction, and not its size. The other quantities are unchecked. Measured with Sr alone, in other stacks: the most negative of five caps of unknown dose (Kirsch et al., Applied Physics Letters, 2008), whose shifts were 0.25 to 0.6 V in size (Sivasubramani et al., VLSI Symposium 2007). No measured shift was compared for Zr.", "limits": "There is no silicon channel, gate metal or fixed charge, and the layer was put at the interface by hand. The potentials have no explicit long-range electrostatics. PET-MAD's energies favour large dipoles more than r²SCAN's do, so it probably exaggerates differences between layers. The slab's free faces can set its gap. The melt's height is fixed by an assumed volume for each oxide, which the added thickness mostly repeats.", "note": "This is one small glass. Its step scatters from glass to glass by 0.6 to 1.2 V, depending on the layer, so only the mean of many is a prediction. A state's shares are as the DFT code divides it among the atoms, and another division would give other shares.", "zero_of_the_shifts": "The blank only adds HfO₂ to HfO₂, which should shift nothing, yet its vacuum step lies 0.26 ± 0.05 V from that of the stack with no layer, for an unknown cause. So the zero of these shifts is unsure by about that much, and those from the blank were mostly more negative than the measured ones.", "threshold_shift_of_all_cells_V": {"mean": -0.602, "standard_error": 0.078, "cells": 128, "mean_from_the_stack_with_no_layer": -0.338}, "r2SCAN": {"vacuum_step_hafnia_less_silica_eV": 0.075, "slab_gap_eV": 3.565, "highest_filled_state_shares": {"O": 0.96, "Si": 0.0, "Hf": 0.04, "Zr": 0.0, "Sr": 0.0}, "lowest_empty_state_shares": {"O": 0.59, "Si": 0.4, "Hf": 0.0, "Zr": 0.0, "Sr": 0.01}, "threshold_shift_V": -1.634, "largest_force_left_eV_per_angstrom": 0.83, "dopants": {"Sr": {"effective_coordination_number": 5.57, "oxygen_bond_angstrom": 2.519, "share_of_its_oxygens_on_Si": 0.71, "share_of_its_oxygens_on_Hf": 0.43}, "Zr": {"effective_coordination_number": 4.88, "oxygen_bond_angstrom": 2.067, "share_of_its_oxygens_on_Si": 0.33, "share_of_its_oxygens_on_Hf": 0.78}}, "Si_O_Si_bridges": 42, "oxygens_on_one_Si": 13, "O_O_bonds": 0}, "structure_from_the_learned_potentials": {"cell_angstrom": [10.5, 10.5, 29.0], "elements": "O O Si O O O O Si Si O O Si O O O Si O O Si Si Si O O Si O O O Si O O Si Si O O O O O Si Si O O O Si Si O O Si O O Si O O O O O O O O O Si O Si Si O O O O Si Si O O Si O Hf O Hf O Hf Hf O O Hf Hf O O O O Hf O O O O O O O Hf O Hf O Hf O Hf O O Hf O O Hf O O O Hf O Hf O O O O O Hf O O O Hf O O O O Hf Hf O Hf Hf Hf O O O Hf O O O O O Hf Zr Sr O O Sr Zr Sr O O Zr Sr O O O O O Zr O O O", "tags": "01110100010100111001001000001100110001001010111011101010000110101111011111221112112122221122211211111212211122222222111112111212122112122221122211111111111111111111", "positions_angstrom": [[2.293, 9.936, 7.125], [9.326, 9.488, 10.882], [5.509, 10.165, 14.542], [3.026, 5.168, 10.908], [10.026, 10.475, 7.33], [9.095, 7.063, 11.59], [7.614, 9.796, 6.022], [3.198, 8.731, 6.531], [0.568, 2.601, 8.598], [1.175, 2.439, 13.543], [9.346, 1.275, 5.233], [6.115, 10.258, 11.667], [1.461, 1.271, 8.606], [9.196, 4.045, 5.365], [5.321, 4.242, 11.778], [6.562, 6.415, 9.655], [6.956, 8.878, 11.897], [6.15, 9.936, 8.177], [1.002, 10.329, 8.025], [6.939, 4.565, 11.852], [3.392, 6.002, 7.407], [3.493, 7.612, 7.684], [5.113, 9.315, 17.643], [0.441, 7.893, 5.73], [5.853, 1.203, 6.215], [0.282, 7.858, 7.372], [1.754, 5.787, 7.474], [6.083, 5.442, 6.672], [7.54, 7.718, 9.682], [4.917, 10.409, 10.502], [0.398, 6.431, 8.182], [9.341, 2.633, 6.154], [7.351, 5.154, 10.334], [0.281, 5.663, 12.94], [2.081, 8.043, 5.459], [0.166, 2.857, 7.056], [4.703, 9.292, 6.049], [2.454, 4.95, 9.439], [6.062, 10.117, 6.561], [10.09, 9.16, 5.149], [2.658, 2.181, 16.502], [6.029, 2.026, 8.676], [4.427, 5.635, 11.609], [9.2, 10.286, 5.925], [0.978, 9.504, 9.49], [1.589, 3.659, 9.277], [9.567, 7.758, 15.421], [9.614, 5.577, 7.587], [0.748, 0.236, 12.068], [0.713, 0.908, 13.67], [9.854, 2.572, 9.637], [6.267, 6.156, 8.116], [4.145, 6.254, 13.03], [4.55, 5.86, 6.206], [9.796, 9.14, 16.236], [10.116, 6.56, 5.219], [7.469, 5.895, 5.899], [5.995, 3.833, 6.676], [8.076, 2.392, 7.134], [5.981, 0.543, 9.369], [5.941, 0.47, 13.088], [9.087, 5.544, 6.01], [0.492, 9.474, 11.044], [3.85, 4.76, 8.377], [0.946, 8.119, 11.809], [9.628, 0.82, 14.143], [5.202, 6.602, 10.526], [10.394, 7.158, 12.642], [6.465, 2.39, 7.158], [7.117, 0.589, 10.572], [0.985, 6.118, 9.653], [8.213, 8.301, 11.036], [6.273, 4.616, 20.232], [8.054, 0.511, 19.682], [4.636, 0.581, 21.841], [8.128, 1.842, 23.42], [0.99, 7.427, 18.5], [1.808, 6.481, 16.944], [2.791, 3.549, 17.999], [6.374, 2.994, 23.849], [4.436, 0.622, 15.3], [3.858, 7.256, 14.793], [9.874, 4.428, 22.318], [9.965, 9.774, 20.087], [4.636, 5.83, 21.836], [9.881, 0.552, 23.794], [1.125, 0.586, 21.837], [4.63, 7.09, 23.417], [9.703, 1.71, 19.659], [4.046, 7.71, 19.645], [9.884, 8.243, 23.847], [8.132, 8.558, 22.034], [4.633, 8.557, 22.029], [6.415, 9.772, 20.21], [8.151, 4.279, 18.128], [4.629, 1.843, 23.42], [1.44, 2.579, 19.118], [4.597, 5.897, 19.487], [2.646, 9.895, 20.279], [6.769, 3.433, 16.81], [6.849, 9.739, 15.383], [1.126, 1.843, 23.419], [2.676, 5.611, 15.266], [1.125, 3.31, 22.028], [1.128, 7.094, 23.414], [3.332, 5.575, 17.934], [0.989, 4.449, 17.404], [10.037, 3.348, 18.506], [6.385, 0.552, 23.792], [4.628, 3.304, 22.025], [2.878, 5.801, 23.779], [9.881, 9.68, 22.321], [8.124, 5.836, 21.837], [2.877, 4.424, 22.315], [8.126, 3.309, 22.03], [1.12, 5.834, 21.834], [8.026, 7.312, 15.714], [3.462, 4.093, 20.022], [6.258, 6.54, 18.464], [8.62, 0.586, 15.993], [5.574, 4.308, 15.41], [2.878, 8.24, 23.845], [3.952, 1.211, 19.048], [5.058, 2.623, 19.818], [9.688, 4.645, 20.094], [6.379, 5.801, 23.793], [8.548, 7.454, 18.614], [6.378, 8.242, 23.851], [4.508, 9.632, 19.505], [6.384, 9.676, 22.323], [8.136, 0.585, 21.839], [1.154, 0.694, 19.714], [7.991, 5.683, 19.552], [6.377, 4.427, 22.32], [8.117, 10.064, 17.87], [9.876, 2.994, 23.847], [2.878, 0.551, 23.788], [8.13, 7.09, 23.421], [2.877, 2.992, 23.845], [7.048, 1.754, 15.954], [1.251, 10.322, 17.902], [1.131, 8.56, 22.023], [9.875, 5.802, 23.789], [2.882, 9.676, 22.32], [2.702, 0.127, 16.315], [9.866, 4.637, 10.929], [0.022, 6.581, 15.917], [8.117, 4.487, 15.543], [10.497, 4.182, 14.988], [6.849, 5.772, 14.847], [9.022, 1.448, 11.65], [6.852, 1.979, 19.281], [4.656, 8.912, 13.969], [6.731, 8.233, 17.244], [3.614, 3.218, 14.447], [9.578, 2.104, 16.891], [5.519, 7.067, 15.851], [2.669, 8.243, 16.131], [1.633, 0.06, 14.689], [9.813, 8.06, 13.851], [10.127, 8.718, 18.326], [8.015, 3.459, 12.157], [5.005, 3.49, 17.988], [7.04, 5.806, 12.881]]}, "structure_after_r2SCAN": {"cell_angstrom": [10.5, 10.5, 29.0], "elements": "O O Si O O O O Si Si O O Si O O O Si O O Si Si Si O O Si O O O Si O O Si Si O O O O O Si Si O O O Si Si O O Si O O Si O O O O O O O O O Si O Si Si O O O O Si Si O O Si O Hf O Hf O Hf Hf O O Hf Hf O O O O Hf O O O O O O O Hf O Hf O Hf O Hf O O Hf O O Hf O O O Hf O Hf O O O O O Hf O O O Hf O O O O Hf Hf O Hf Hf Hf O O O Hf O O O O O Hf Zr Sr O O Sr Zr Sr O O Zr Sr O O O O O Zr O O O", "tags": "01110100010100111001001000001100110001001010111011101010000110101111011111221112112122221122211211111212211122222222111112111212122112122221122211111111111111111111", "positions_angstrom": [[2.293, 9.936, 7.125], [9.445, 9.628, 10.851], [5.95, 10.648, 14.252], [3.138, 5.269, 10.862], [10.026, 10.475, 7.33], [9.341, 7.178, 11.418], [7.614, 9.796, 6.022], [3.198, 8.731, 6.531], [0.568, 2.601, 8.598], [1.029, 2.942, 13.049], [9.346, 1.275, 5.233], [6.124, 10.178, 11.774], [1.461, 1.271, 8.606], [9.196, 4.045, 5.365], [5.448, 4.53, 11.816], [6.7, 6.548, 9.581], [7.124, 8.855, 11.871], [6.15, 9.936, 8.177], [1.002, 10.329, 8.025], [7.101, 4.813, 11.821], [3.392, 6.002, 7.407], [3.493, 7.612, 7.684], [5.448, 9.868, 17.42], [0.441, 7.893, 5.73], [5.853, 1.203, 6.215], [0.282, 7.858, 7.372], [1.754, 5.787, 7.474], [6.083, 5.442, 6.672], [7.7, 7.828, 9.565], [4.937, 10.493, 10.591], [0.398, 6.431, 8.182], [9.341, 2.633, 6.154], [7.449, 5.292, 10.278], [0.556, 5.963, 12.937], [2.081, 8.043, 5.459], [0.166, 2.857, 7.056], [4.703, 9.292, 6.049], [2.47, 4.957, 9.438], [6.062, 10.117, 6.561], [10.09, 9.16, 5.149], [3.038, 2.792, 16.162], [6.029, 2.026, 8.676], [4.542, 5.885, 11.459], [9.2, 10.286, 5.925], [1.047, 9.498, 9.44], [1.642, 3.633, 9.3], [9.79, 8.185, 15.23], [9.614, 5.577, 7.587], [0.828, 0.54, 11.86], [0.81, 1.382, 13.332], [9.862, 2.615, 9.635], [6.267, 6.156, 8.116], [4.255, 6.668, 12.793], [4.55, 5.86, 6.206], [10.045, 9.607, 15.97], [10.116, 6.56, 5.219], [7.469, 5.895, 5.899], [5.995, 3.833, 6.676], [8.076, 2.392, 7.134], [6.0, 0.52, 9.396], [6.581, 0.9, 12.883], [9.087, 5.544, 6.01], [0.591, 9.681, 10.984], [3.85, 4.76, 8.377], [1.154, 8.388, 11.783], [9.796, 1.21, 13.952], [5.305, 6.807, 10.376], [10.571, 7.389, 12.509], [6.465, 2.39, 7.158], [7.199, 0.383, 10.451], [1.023, 6.094, 9.646], [8.368, 8.4, 10.944], [6.606, 5.196, 19.962], [8.376, 1.132, 19.415], [4.965, 1.198, 21.567], [8.457, 2.46, 23.146], [1.366, 8.068, 18.217], [2.122, 7.06, 16.688], [3.134, 4.111, 17.74], [6.703, 3.611, 23.575], [4.702, 0.821, 15.015], [4.093, 7.925, 14.422], [10.203, 5.045, 22.044], [10.284, 10.384, 19.806], [4.964, 6.448, 21.562], [10.21, 1.169, 23.52], [1.454, 1.203, 21.563], [4.959, 7.707, 23.143], [10.021, 2.33, 19.437], [4.398, 8.282, 19.379], [10.213, 8.86, 23.573], [8.46, 9.176, 21.76], [4.962, 9.174, 21.755], [6.745, 10.416, 19.941], [8.51, 4.867, 17.893], [4.958, 2.46, 23.146], [1.772, 3.122, 18.82], [4.918, 6.462, 19.216], [2.965, 10.496, 19.989], [7.114, 3.868, 16.666], [7.185, 10.142, 15.186], [1.455, 2.46, 23.145], [3.087, 6.288, 15.03], [1.454, 3.927, 21.754], [1.456, 7.711, 23.14], [3.616, 6.149, 17.692], [1.321, 5.012, 17.134], [10.367, 3.95, 18.3], [6.714, 1.17, 23.518], [4.957, 3.922, 21.751], [3.206, 6.418, 23.506], [10.21, 10.297, 22.047], [8.453, 6.453, 21.563], [3.206, 5.041, 22.041], [8.454, 3.926, 21.756], [1.449, 6.451, 21.56], [8.285, 7.71, 15.626], [3.788, 4.65, 19.756], [6.575, 7.085, 18.166], [8.859, 1.101, 15.794], [5.828, 4.814, 15.328], [3.207, 8.858, 23.572], [4.315, 1.797, 18.774], [5.396, 3.196, 19.577], [10.039, 5.253, 19.838], [6.708, 6.418, 23.519], [8.878, 8.037, 18.421], [6.707, 8.86, 23.577], [4.834, 10.209, 19.255], [6.713, 10.293, 22.049], [8.465, 1.202, 21.565], [1.462, 1.26, 19.452], [8.318, 6.264, 19.303], [6.706, 5.045, 22.046], [8.444, 10.622, 17.642], [10.205, 3.612, 23.573], [3.207, 1.168, 23.514], [8.459, 7.708, 23.147], [3.206, 3.609, 23.571], [7.253, 2.206, 15.694], [1.518, 10.923, 17.592], [1.459, 9.177, 21.749], [10.204, 6.419, 23.516], [3.21, 10.293, 22.046], [2.922, 0.732, 16.006], [10.288, 4.475, 11.208], [0.322, 7.064, 15.708], [8.348, 4.934, 15.343], [10.655, 4.546, 14.905], [7.06, 6.247, 14.711], [8.801, 1.532, 11.631], [7.198, 2.596, 18.868], [5.212, 9.486, 13.206], [7.038, 8.79, 17.032], [3.891, 4.106, 14.161], [9.778, 2.68, 16.657], [5.72, 7.734, 15.475], [2.941, 8.888, 15.755], [1.875, 0.758, 14.364], [9.882, 8.343, 13.629], [10.433, 9.29, 18.065], [8.136, 3.695, 12.181], [5.317, 4.089, 17.777], [7.217, 6.116, 12.763]]}, "run_times": ["melt and quench of 2 cells with the learned potential PET-MAD, 64 runs (164 atoms): 3,184 to 4,962 s each on 4 vCPUs (AMD EPYC, Intel Xeon).", "r²SCAN relaxation, 128 runs (164 atoms): 120 to 1,260 s each on 16 vCPUs (AMD EPYC, Intel Xeon).", "HSE06 single point, 4 runs (164 atoms): 461 to 1,024 s each on 16 vCPUs (AMD EPYC, Intel Xeon)."]}